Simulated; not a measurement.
{"formula": "Am2Ti3O8", "space_group": "C2/m", "property": "Bader charges", "method": {"name": "r²SCAN+U (U = 1.4 eV on Ti), with Bader's analysis of the density", "program": "our DFT code", "known_error": "In our tests on over 100 crystals, our DFT code's and VASP's mean charges of an element differed by 0.01 e in the median, and by about 0.3 e at most, in perchlorates, where our DFT code's match a calculation with all the electrons."}, "notes": ["Sites are numbered by element in the order of the structure's list, and are given only where an element's atoms differ by 0.05 e or more.", "A Bader charge is not an oxidation state: in a salt it's usually smaller, and in an alloy it also counts how the atoms share the space.", "Our own script averages the atoms' charges, and gives any maximum of the density on a bond between two like atoms of a non-metal or metalloid to those atoms.", "Electrons between the atoms, as in an electride, count as an atom's unless the density has a maximum there.", "The values leave out spin–orbit coupling.", "The remaining notes are on the crystal's structure and ground state.", "Nearly all the compounds of Am from which the hull is built are copies of like elements' compounds, so a missing competing phase is likelier than usual.", "A partly filled 5f shell has several states in r²SCAN, and a calculation can end in one that is up to 0.1 eV per atom above the lowest, with another gap and another ranking of the magnetic orders. In our tests against measurement, r²SCAN bound trivalent americium too weakly, by about 0.8 eV for each Am atom, and tetravalent by 0.4. So it can make americium divalent where it really isn't.", "The ground state's moments on americium are the spins alone, without the orbital moments that spin–orbit coupling brings. In trivalent americium, the usual kind, the orbital moment cancels the spin, so americium may really have no moment.", "r²SCAN puts the filled 5f levels of americium too high and the empty ones too low, which can close a gap, and then makes its magnetic order unreliable.", "r²SCAN+U can choose the wrong magnetic order, or give one to a crystal that really has none."], "caution": "The crystal's structure or ground state is in some doubt; see the notes after the results.", "structure": {"cell": {"a": 11.391, "b": 6.17, "c": 5.156, "beta": 110.5}, "sites": [["Am", "4i", 0.2774, 0, 0.8311], ["Ti", "2a", 0, 0, 0], ["Ti", "4h", 0, 0.2635, 0.5], ["O", "4i", 0.0959, 0, 0.4023], ["O", "4i", 0.3957, 0, 0.5388], ["O", "8j", 0.1033, 0.2187, 0.8961]], "relaxed_in": "r²SCAN+U (U = 1.4 eV on Ti)", "starting_structure": "a guess, made by putting other elements into another crystal's structure, with its cell estimated from like compounds, by learned potentials and a fit to DFT's volumes"}, "values": {"mean_charges_e": {"Am": 1.85, "Ti": 2.27, "O": -1.31}, "charges_of_unlike_sites_e": {"Ti1": 2.32, "Ti2": 2.25, "O1": -1.34, "O2": -1.28, "O3": -1.32}, "mean_basin_volumes_Å3": {"Am": 20.1, "Ti": 7.2, "O": 13.5}}, "ground_state": {"method": "r²SCAN+U", "program": "our DFT code", "energy_above_hull_meV_per_atom": 26, "magnetic_order": "ferromagnetic"}, "notes_on_the_results": {"notes": ["The remaining notes are on the crystal's structure and ground state.", "The crystal comes out as a metal with its U, which suits insulators: a U favours moments, and an order of charges or orbitals that would open a gap can be missed.", "Spin–orbit coupling takes the ground state's density of states at the Fermi level from 0.18 to 0.52 per eV per atom. So large a change may come from a sharp peak, and is then unreliable."]}, "run_times": {"this_property": ["Our DFT code, r²SCAN+U single point with Bader charges (13 atoms, 512 k-points, spin-polarised): 95 s on 16 vCPUs (Intel Xeon)."]}}